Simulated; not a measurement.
{"subject": "Diffusion of one In adatom on Nb(110)", "series": ["Adatoms on Nb(110), in which the adatom changes", "In adatoms on metals' bcc (110) faces, in which the substrate's metal changes"], "substrate": "The cell has Nb₆₄ and one adatom, in 11.41 × 11.41 Å at 109°, and is 22.5 Å high. It was cut from the bcc crystal (a = 3.294 Å in r²SCAN+rVV10), with close-packed rows along x, and its lowest 32 atoms are held. The clean slab was relaxed in each semilocal method, also from one random shake, which found nothing lower by over 0.02 eV. No other reconstruction was tried, whatever the real face does.", "method": {"r²SCAN+rVV10": "Plane-wave PAW in the DFT code, with a cutoff of 450 eV (the middle of a smooth one), 3 × 3 k-points centred on Γ, Gaussian smearing of 0.15 eV extrapolated to zero, and a dipole correction. Sites and saddles were run without spin, unless a test of each found a lower magnetic state. Each site and saddle is converged to 0.03 eV/Å on DFT's own forces, and each saddle's DFT curvature along its path is negative or nearly zero, unless a doubt says otherwise. Forces had an SCF tolerance of 1e-6 eV an atom, which is looser than the default. Each energy had the default, and the program's search for lower electronic states.", "PBEsol": "Converged in the same way at its own lattice constant (-0.7%), with a cutoff of 420 eV. Its points began at r²SCAN+rVV10's, and it had no search of its own for other sites or paths.", "RPBE": "Converged in the same way at its own lattice constant (+1.1%), with a cutoff of 420 eV. Its points began at r²SCAN+rVV10's, and it had no search of its own for other sites or paths.", "search": "The learned potential PET-MAD-S v1.6.0 and then PET-OMAD-S v1.0.0, corrected to this case's 14 r²SCAN+rVV10 points, proposed the structures. From 6 unlike places it found 1 site and traced 2 paths between sites, and 2 exchanges with one surface atom, of which DFT followed the lowest if it came within about 0.6 eV of the hops. Every energy here is DFT's, but which sites a saddle joins, and the stability of each point in other directions, rest on that corrected potential. An exchange that DFT didn't follow can still end far below the adatom's lowest site.", "left_out": "The energies have no zero-point or thermal part, and no spin–orbit coupling. The cell is neutral, and the surface has no defects but those named."}, "known_errors": ["Against 87 measured barriers on flat faces, mostly of metals, r²SCAN+rVV10's median error is 26% (0.08 eV), more often too high than too low, which misses our mark of 20%. Between cases that share an adatom or a substrate and differ by over 0.1 eV, it has the right order in 169 of 186 pairs, with a mean error of 47% of the mean difference. The measurements have errors too, and those of different laboratories sometimes differ severalfold. On the 67 that all three have, the median errors are 25% in r²SCAN+rVV10, 26% in PBEsol and 19% in RPBE.", "Against 26 measured adsorption energies of metal atoms, nearly all on metals, r²SCAN+rVV10's median error is 26% (0.53 eV; always guessing the measured median gives 15%), and it binds too strongly in 21. That misses our mark of 10%.", "A harder search from other starts, begun on another potential, was made for 24 random cases of this sort. It changed none of 31 barriers by over 0.03 eV, and 2 more had a value in only one of the searches. Rearranged structures are only met by chance, and it met one over 0.1 eV below the usual search's lowest in 1 of those cases. In one its lowest site was 1.6 eV (20%) higher.", "In 15 random cases on flat metals, two more layers with a finer k-mesh and more vacuum changed barriers by a mean of 0.01 eV (2% of their mean size) and at most 0.03 eV, and adsorption energies by a mean of 0.04 eV (1% or less of their mean size) and at most 0.14 eV. In 1 case the larger cell gave no barrier. In one more the two cells' lowest sites were unlike structures, 2.8 eV apart.", "In 11 random cases on flat metals, a wider cell changed barriers by a mean of 0.01 eV (3% of their mean size) and at most 0.07 eV, and adsorption energies by a mean of 0.04 eV (1% of their mean size) and at most 0.11 eV. In one more the two cells' lowest sites were unlike structures, 1.1 eV apart."], "meanings": "An adsorption energy is from the clean slab and the free atom, and is negative where the atom binds. A barrier for hopping is the highest saddle on the lowest route that was found from the adatom's lowest site to a copy of it, less that site's energy. A structure counts as rearranged, and not as a site, if an atom of the slab has left its place, or if the adatom lies over 2 Å below where it would touch the slab from above (by covalent radii).", "energies_eV": {"barrier for hopping, in the easiest direction": {"r²SCAN+rVV10": 0.127, "PBEsol": 0.142, "RPBE": 0.078}, "adsorption energy": {"r²SCAN+rVV10": -3.014, "PBEsol": -3.014, "RPBE": -2.313}}, "agreement_between_methods": ["The barrier for hopping spans 0.064 eV among these 3 methods, or 55% of their mean size.", "The adsorption energy spans 0.701 eV among these 3 methods, or 25% of their mean size.", "They agree on the sign of each energy that more than one of them gives."], "rates_per_second": {"about": "At 25, 100, 250 and 400 °C, for crossing one copy of that saddle from the site that its barrier counts from, by transition-state theory with no tunnelling or recrossing. Every method takes r²SCAN+rVV10's prefactors, which treat the adatom alone, on a held slab, as a quantum harmonic oscillator. The prefactors haven't been checked against measurements, and an error of 0.1 eV in a barrier changes a rate 49-fold at 25 °C and 5.6-fold at 400 °C.", "hopping, in the easiest direction": {"prefactor": "1.2e12, 1.2e12, 1.2e12, 1.2e12 (from vibrations of 0.8, 1.9 and 3.1 THz at the site, and 1.3 and 2.9 THz across the saddle)", "note": "The barrier is under 3 kT from 100 °C in RPBE, and from 250 °C in r²SCAN+rVV10, and from 400 °C in PBEsol. The motion is then no longer by separate hops, and the rate is only a scale.", "r²SCAN+rVV10": "8.3e9, 2.2e10, 6.9e10, 1.3e11", "PBEsol": "4.6e9, 1.4e10, 5.0e10, 1.0e11", "RPBE": "5.6e10, 1.0e11, 2.0e11, 3.0e11", "fastest_over_slowest": "12, 7.3, 4.1, 3"}}, "routes_in_r²SCAN+rVV10": {"barrier for hopping, in the easiest direction": "Routes of this height span the whole plane. On the corrected potential one of them has 1 move, of 2.9 Å, and advances by (-2.9, 0.0) Å."}, "sites_and_saddles_in_r²SCAN+rVV10": {"lowest site": {"place": "a long bridge (the lattice's own site)", "nearest_neighbours_A": "2 Nb at 2.86, 1 Nb at 3.24, 1 Nb at 3.25", "height_over_the_clean_slab's_outermost_atom_A": 2.27, "most_displaced_atom_of_the_slab": "Nb, by 0.07 Å", "adatom's_Bader_charge_e": -0.14, "adatom's_Hirshfeld_moment_muB": 0.0, "change_in_the_work_function_eV": -0.14, "atoms_around_the_adatom_A": "In 0.00 0.00 0.00; Nb 0.97 1.38 -2.31; Nb -0.98 -1.38 -2.30; Nb 1.92 -1.36 -2.23; Nb -1.93 1.36 -2.23; Nb -0.01 0.00 -4.47"}, "saddle of the hop": {"energy_over_the_lowest_site_eV": 0.127, "place": "a short bridge", "nearest_neighbours_A": "2 Nb at 2.88", "height_over_the_clean_slab's_outermost_atom_A": 2.39, "most_displaced_atom_of_the_slab": "Nb, by 0.12 Å", "adatom's_Bader_charge_e": -0.07, "adatom's_Hirshfeld_moment_muB": 0.0, "change_in_the_work_function_eV": -0.17, "adatom's_rough_share_of_the_motion_along_the_path": 0.96, "atoms_around_the_adatom_A": "In 0.00 0.00 0.00; Nb -1.51 0.05 -2.45; Nb 1.51 -0.05 -2.45; Nb -0.44 -2.65 -2.32; Nb 0.44 2.65 -2.32; Nb 2.41 -2.73 -2.36; Nb -2.41 2.74 -2.36"}}, "clean_surface": {"work_function_eV": {"r²SCAN+rVV10": 4.67, "PBEsol": 4.6, "RPBE": 4.35}, "top_layer's_d_band_centre_from_the_Fermi_level_eV": {"r²SCAN+rVV10": {"Nb": 0.98}}}, "free_atom": {"moment_muB": {"r²SCAN+rVV10": 1.0, "PBEsol": 1.0, "RPBE": 1.0}}, "run_times": ["r²SCAN+rVV10 relaxation of a bulk metal in the DFT code (1 atoms): 10 s on 8 vCPUs (AMD EPYC).", "r²SCAN+rVV10 relaxation of a clean slab (64 atoms): 424 s on 16 vCPUs (AMD EPYC).", "search for sites and paths on the learned potential PET-MAD-S v1.6.0 (65 atoms): 109 s on 8 vCPUs (Intel Xeon).", "r²SCAN+rVV10 single points that steer the search in the DFT code, 2 runs (65 atoms): 16 to 17 s each on one H100.", "search for sites and paths on the learned potential PET-OMAD-S v1.0.0, corrected to the DFT points so far, 2 runs (65 atoms): 280 to 291 s each on 8 vCPUs (Intel Xeon).", "r²SCAN+rVV10 points that settle a minimum, and its search for lower states, in the DFT code (65 atoms): 60 s on one H100.", "r²SCAN+rVV10 points that settle a saddle, and its search for lower states, in the DFT code (65 atoms): 51 s on one H100.", "r²SCAN+rVV10 single point of a clean slab, with the search for lower states, in the DFT code (64 atoms): 1,320 s on 16 vCPUs (Intel Xeon).", "r²SCAN+rVV10 states of a free atom in the DFT code (1 atoms): 169 s on 8 vCPUs (AMD EPYC).", "r²SCAN+rVV10 single points for the adatom's vibrations in the DFT code, 2 runs (65 atoms): 21 to 29 s each on one H100.", "PBEsol relaxation of a bulk metal in the DFT code (1 atoms): 8 s on 8 vCPUs (AMD EPYC).", "PBEsol relaxation of a clean slab, 2 runs (64 atoms): 22 to 318 s each on 16 vCPUs (AMD EPYC).", "PBEsol single point of a clean slab, with the search for lower states, in the DFT code (64 atoms): 333 s on 16 vCPUs (AMD EPYC).", "PBEsol states of a free atom in the DFT code (1 atoms): 49 s on 8 vCPUs (AMD EPYC).", "PBEsol points that settle a minimum, and its search for lower states, in the DFT code (65 atoms): 52 s on one H100.", "PBEsol points that settle a saddle, and its search for lower states, in the DFT code (65 atoms): 32 s on one H100.", "RPBE relaxation of a bulk metal in the DFT code (1 atoms): 8 s on 8 vCPUs (AMD EPYC).", "RPBE relaxation of a clean slab, 2 runs (64 atoms): 37 to 348 s each on 16 vCPUs (AMD EPYC).", "RPBE single point of a clean slab, with the search for lower states, in the DFT code (64 atoms): 356 s on 16 vCPUs (AMD EPYC).", "RPBE states of a free atom in the DFT code (1 atoms): 86 s on 8 vCPUs (AMD EPYC).", "RPBE points that settle a minimum, and its search for lower states, in the DFT code (65 atoms): 26 s on one H100.", "RPBE points that settle a saddle, and its search for lower states, in the DFT code (65 atoms): 36 s on one H100."]}